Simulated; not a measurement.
{"formula": "IrTeSe4", "space_group": "C2/m", "property": "one free layer's structure and bands, and the energy to peel it off the crystal", "method": {"name": "r²SCAN+rVV10", "program": "dft", "known_error": "In our tests its exfoliation energies lay within the wide scatter of measurements for three crystals and 35% under the one measurement for a fourth, and of gapless layers only graphene has been compared, whose work function it put 0.3 eV too low."}, "notes": ["Energies are for each Å² that the layer has in the crystal.", "The layer's values leave out spin–orbit coupling.", "The shortest contact between the crystal's layers is Se–Se.", "The layer was relaxed with about 14 Å of vacuum between its images, keeping its symmetry, and wasn't tested for distortions or unstable vibrations. Its cell is converged to about 0.3% by its stress, with any steps made between relaxations in fixed cells.", "The space group and the ground state are the bulk crystal's, as are the sizes of the errors in the later notes, though their warnings about the method hold for the layer too."], "values": {"exfoliation_energy_meV_per_Å2": 23.1, "exfoliation_energy_meV_per_atom": 99, "layer_band_gap_eV": 0.0, "layer_states_at_fermi_level_per_eV_per_atom": 0.67, "layer_work_function_eV": 5.11, "layer_magnetic_order": "none", "layer_thickness_between_outermost_nuclei_Å": 3.04, "layer_strain_when_freed_percent": {"least": -2.4, "greatest": -1.3}, "layer_spacing_in_the_crystal_Å": 5.39, "shortest_contact_between_layers_Å": 3.17}, "structure": {"free_layer": {"layer_group_in_its_standard_setting": "p2/m11", "cell": {"a": 3.733, "b": 6.609, "gamma": 90.0}, "columns": ["element", "x", "y", "height_Å"], "atoms": [["Ir", 0.0, 0.0, 0.0], ["Te", 0.5, 0.5, 0.0], ["Se", 0.0, 0.7017, -1.519], ["Se", 0.5, 0.1427, -1.385], ["Se", 0.5, 0.8573, 1.385], ["Se", 0.0, 0.2983, 1.519]], "relaxed_in": "r²SCAN+rVV10"}, "bulk_crystal": {"cell": {"a": 12.429, "b": 3.784, "c": 6.773, "beta": 119.91}, "sites": [["Ir", "2a", 0, 0, 0], ["Te", "2d", 0, 0.5, 0.5], ["Se", "4i", 0.1395, 0, 0.8334], ["Se", "4i", 0.3753, 0, 0.7413]], "relaxed_in": "r²SCAN+rVV10", "starting_structure": "a calculated one from the Alexandria database"}}, "ground_state": {"method": "r²SCAN+rVV10", "program": "dft", "energy_above_hull_meV_per_atom": 56, "magnetic_order": "none"}, "run_times": {"this_property": ["r²SCAN+rVV10 single point, 12 runs (6 atoms): from 13 s (120 k-points, spin-polarised, cell with vacuum) to 29 s (1,560 k-points) on 16 vCPUs (AMD EPYC), summing to 4.7 min.", "r²SCAN+rVV10 single point, 2 runs (6 atoms, cell with vacuum): 17 s (135 k-points) and 20 s (120 k-points) on 4 vCPUs (AMD EPYC).", "r²SCAN+rVV10 relaxation in a fixed cell, 5 runs (6 atoms, 120 k-points, cell with vacuum): from 14 s to 19 s (both of those: 5 steps) on 16 vCPUs (AMD EPYC), summing to 77 s.", "r²SCAN+rVV10 single point with band energies (6 atoms, 135 k-points, bands at 176 k-points, cell with vacuum): 14 s on 16 vCPUs (AMD EPYC).", "Together these used 1.7 vCPU-hours."]}}